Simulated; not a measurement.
{"formula": "Y2RhPtIn4", "space_group": "Amm2", "property": "Bader charges", "method": {"name": "r²SCAN, with Bader's analysis of the density", "program": "our DFT code", "known_error": "In our tests on over 100 crystals, our DFT code's and VASP's mean charges of an element differed by 0.01 e in the median, and by about 0.3 e at most, in perchlorates, where our DFT code's match a calculation with all the electrons."}, "notes": ["A Bader charge is not an oxidation state: in a salt it's usually smaller, and in an alloy it also counts how the atoms share the space.", "Our own script averages the atoms' charges, and gives any maximum of the density on a bond between two like atoms of a non-metal or metalloid to those atoms.", "Electrons between the atoms, as in an electride, count as an atom's unless the density has a maximum there.", "The values leave out spin–orbit coupling."], "structure": {"cell": {"a": 7.652, "b": 4.403, "c": 10.384}, "sites": [["Y", "2a", 0, 0, 0], ["Y", "2b", 0.5, 0, 0.1423], ["Rh", "2a", 0, 0, 0.2824], ["Pt", "2b", 0.5, 0, 0.8553], ["In", "4c", 0.1975, 0, 0.7105], ["In", "4c", 0.2973, 0, 0.4287]], "relaxed_in": "r²SCAN", "starting_structure": "a calculated one from the Open Quantum Materials Database"}, "values": {"mean_charges_e": {"Y": 1.69, "Rh": -1.39, "Pt": -1.73, "In": -0.07}, "mean_basin_volumes_Å3": {"Y": 16.7, "Rh": 23.8, "Pt": 26.6, "In": 22.8}}, "ground_state": {"method": "r²SCAN", "program": "our DFT code", "energy_above_hull_meV_per_atom": 17, "magnetic_order": "none"}, "run_times": {"this_property": ["Our DFT code, r²SCAN single point with Bader charges (8 atoms, 540 k-points): 24 s on 4 vCPUs (AMD EPYC)."]}}